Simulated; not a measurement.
{"formula": "Na2CuVF7", "space_group": "Pnma", "property": "band gap", "method": {"name": "HSE06, without phonons or spin–orbit coupling", "program": "dft", "known_error": "In our tests on 44 magnetic insulators of 3d metals, HSE06 missed the measured gap, mostly an edge of absorption, by 0.7 eV on average, and was usually too wide."}, "notes": ["HSE06 can hold up moments and open a false gap in a compound that is really a metal, as many with one d electron or a mixed valence are.", "Excitations within a partly filled d shell can absorb light far below this gap.", "The remaining notes are on the crystal's structure and ground state.", "r²SCAN+U can choose the wrong magnetic order, or give one to a crystal that really has none."], "caution": "The crystal's structure or ground state is in some doubt; see the notes after the results.", "values": {"band_gap_eV": 2.99, "gap_type": "direct", "valence_top_at": "Γ", "conduction_bottom_at": "Γ", "least_direct_gap_eV": 2.99, "sizes_of_the_largest_moments_within_atomic_spheres_μB": {"V": 1.53, "Cu": 0.83}}, "structure": {"cell": {"a": 10.296, "b": 7.065, "c": 7.562}, "sites": [["Na", "4a", 0, 0, 0], ["Na", "4c", 0.2684, 0.25, 0.2728], ["Cu", "4b", 0, 0, 0.5], ["V", "4c", 0.2435, 0.25, 0.7871], ["F", "4c", -0.0177, 0.25, 0.4065], ["F", "4c", 0.1618, 0.25, 0.019], ["F", "4c", 0.3364, 0.25, 0.5614], ["F", "8d", 0.1202, 0.0534, 0.7353], ["F", "8d", 0.1466, 0.5325, 0.3474]], "relaxed_in": "r²SCAN+U (U = 1 eV on V)", "starting_structure": "a calculated one from the Materials Project"}, "ground_state": {"method": "r²SCAN+U", "program": "dft", "energy_above_hull_meV_per_atom": 11, "band_gap_eV": 0.53, "magnetic_order": "ferrimagnetic", "kind_of_order_is_decided_in_this_method": false}, "notes_on_the_results": {"notes": ["Both edges belong to the majority spin.", "The remaining notes are on the crystal's structure and ground state.", "The magnetic order is undecided, since the lowest states are too close to rank with confidence.", "The gap depends on the order: in r²SCAN+U and on the same k-points, another state, with opposed spins and no net moment, has a gap that is 0.20 eV wider."]}, "run_times": {"this_property": ["HSE06 single point with band energies (44 atoms, 18 k-points, bands at 6 k-points, spin-polarised): 75 s on 32 vCPUs (AMD EPYC)."]}}